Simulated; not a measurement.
{"defect": "interstitial H", "place": "1.8 Å from the electrode's outer plane at interface 1", "stack": "amorphous HfO₂ between TaN(001) electrodes with 4.8 more O per nm²", "series": ["Interstitial H, in a stack of amorphous HfO₂ between TaN(001) electrodes with 4.8 more O per nm², by its depth", "Interstitials at interface 1, in a stack of amorphous HfO₂ between TaN(001) electrodes with 4.8 more O per nm², by the element", "Interstitial H at the interface, for amorphous HfO₂ between electrodes, by the electrode"], "model": "The clean cell has 313 atoms and an area of 126 Å², with sides of 11.2 and 11.2 Å. It repeats the electrode and the oxide with no vacuum, so it's a shorted capacitor with two interfaces, whose outer planes of metal are 19.8 Å apart. The electrode is 5 atomic planes of stoichiometric rock-salt TaN(001). It has r²SCAN's lattice. The oxide has 6 O atoms beyond its formula for each interface. So thin a glass lies partly in layers along the electrodes. The learned potential PET-MAD melted the oxide and cooled it over 19 ps to its bulk's density, with springs that kept the electrode whole and the layers from mixing. r²SCAN took the lowest of 3 such stacks, tried 14 local disturbances on it (none of the last round lowered it by over 0.06 eV), and relaxed its atoms and period. It is one model, and a real interface has many structures. A barrier comes from a straight line through the oxide's inner potentials, extended towards the metal, though in a glass they can bend. ", "method": "Plane-wave PAW DFT, with waves that fade out about a cutoff of 510 eV and end at 561, a shifted 2×2×1 k-mesh and 0.2 eV of Gaussian smearing, extrapolated to none. The meta-GGA r²SCAN relaxed all the atoms. The screened hybrid HSE06, the meta-GGA LAK and the GGA PBEsol are single points on its structures. Each functional's last run had a search for lower electronic states, and a free spin unless a note says otherwise. A hybrid gives the oxide the widest gap of these, and is the least suited to the metal. The learned potential PET-MAD tried it in 14 voids of this region, and relaxed 28 more starts around the best. r²SCAN relaxed 5 of the resulting forms. Before r²SCAN's lowest form was chosen, another learned potential relaxed 64 distortions of the best so far, and r²SCAN relaxed 3 of the new forms that it gave. The lattice is the clean stack's. Every formation energy includes r²SCAN's step to a 4×4×1 mesh, which is +0.02 eV. The oxide's band edges are its bulk's in the same functional, lined up by the potential at its inner atoms. A glass's lie in the tails of its bands. The cell is neutral, so any charge on the defect comes from the electrodes, whose Fermi level sets it. Every value is for this cell's 8.0 × 10¹³ defects per cm², with no correction to a lone defect. Inside the oxide that density favours smaller charges, lowers a positive defect's levels and raises a negative one's. No value has vibrations or temperature.", "known_errors": "Against 10 measured barriers for electrons, in stacks with stoichiometric interfaces, HSE06 was 1.34 eV off on average (42% of their size), mostly too low. That failed our check, as it did no better between like cases than predicting no change. Against 8 measured barriers for electrons, in stacks with oxidised interfaces, HSE06 was 0.80 eV off on average (25% of their size), mostly too low. That failed our check, as it did no better between like cases than predicting no change. A defect's shift of the barrier had the measured sign in 9 of 9 cases in HSE06, as a median over sites, though 7 of those medians were under 0.1 eV. No formation energy or size of a shift was checked. Where this model's barriers differ from a real gate's, a defect inside the oxide can take another charge there, and its energy differs by about its charge times that. In r²SCAN, doubling the cell's area (at one k-point) lowered the formation energies of charged defects inside the oxide by 0.07 to 0.21 eV in HfO₂ (four cases, averaging 3.5% of their mean size) and by 0.4 to 0.5 eV in SiO₂ (three, 23%). It moved two in amorphous Al₂O₃ by −0.1 and +0.7 eV, the second of which had rebuilt the small cell's glass, and two at an interface by up to 0.06 eV. A harder search, from other random starts, agreed within 0.02 eV in 22 of 23 sampled cases, and lowered one O vacancy in a glass by 1.4 eV (23%). Both used only PET-MAD. Further starts from another learned potential lowered 5 of 50 cases by over 0.1 eV, by a median of 0.4 eV (19%) and up to 4.8, and the method says whether this case had those. No search annealed, so a lower form can still be missed, above all in a glass.", "conventions": "A formation energy exchanges atoms with H₂ molecules. Edges and peaks count from the Fermi level, and the near atoms' places from the defect, with z rising through the oxide from interface 1 to 2. The barrier runs from the Fermi level to the oxide's conduction edge. The bands' shift fades towards a far electrode because the two are shorted. The barrier's shift follows that of the bands back to the nearer interface, and a positive one raises the electrode's effective work function. A peak is one in the density of Kohn–Sham states on the oxide's atoms near the defect, between −5 and +2.8 eV, and isn't a charge transition level. An orbital of both spins that lay wholly on those atoms would count as two states.", "formation_energy_eV": {"HSE06": 0.34, "LAK": 0.26, "r²SCAN": 0.28, "PBEsol": 0.22}, "electron_barrier_of_the_clean_interface_eV": {"HSE06": 1.71, "LAK": 1.32, "r²SCAN": 1.32, "PBEsol": 1.1}, "shift_of_that_barrier_eV": {"HSE06": 0.07, "LAK": 0.06, "r²SCAN": 0.06, "PBEsol": 0.07}, "agreement_of_the_functionals": {"formation_energy": "the same sign in all, with a spread of 0.12 eV, or 44% of its mean size", "shift_of_the_barrier": "the same sign in all, with a spread of 0.01 eV, or 15% of its mean size"}, "relaxed_structure": {"r²SCAN": {"bonds_angstrom": {"H314": {"Ta116": 1.78, "Hf223": 2.0}}, "largest_move_of_a_host_atom_angstrom": {"within 5 Å": 0.37, "beyond": 0.18}, "near_atoms_angstrom": {"H314": [0.0, 0.0, 0.0], "Ta116": [1.0, 0.65, -1.32], "Hf223": [0.05, -1.15, 1.63], "O254": [-0.85, -1.96, -0.09], "O243": [1.16, 1.85, 0.3], "O302": [2.32, -0.23, 0.06], "N112": [-1.19, 0.23, -2.02], "O198": [-0.91, 0.56, 2.17], "O217": [-1.56, 2.08, 0.08], "Ta123": [-0.76, -1.8, -2.05], "N111": [1.33, -1.46, -2.04], "Hf173": [-0.1, 2.48, 1.74], "Ta117": [-1.62, 2.33, -1.9], "N106": [0.49, 2.94, -1.95], "O170": [-1.31, -2.55, 2.12], "O145": [1.75, -1.89, 2.49], "O138": [1.75, 1.56, 2.73]}}}, "other_minima_without_the_electronic_search": {"r²SCAN": [{"eV_higher": 0.1, "bonded_to": "one O"}, {"eV_higher": 0.14, "bonded_to": "one O"}, {"eV_higher": 0.19, "bonded_to": "one Hf and one Ta"}, {"eV_higher": 0.43, "bonded_to": "one O"}, {"eV_higher": 0.5, "bonded_to": "one N"}, {"eV_higher": 0.62, "bonded_to": "one N"}]}, "electrons": {"HSE06": {"oxide_edges_nearest_the_defect_in_the_clean_stack_eV": {"valence": -3.84, "conduction": 1.71}, "those_edges_as_the_layer_of_defects_shifts_them_eV": {"valence": -3.78, "conduction": 1.77}, "peaks_that_it_adds_in_that_gap": [{"eV": -3.28, "state": "filled", "states_on_the_near_atoms": 1.0, "mostly_on": ["H314", "O243", "O254"]}], "bader_electrons_gained_by_the_electrode": -0.41, "bader_charges": {"H314": -0.47, "Ta116": 2.53, "Hf223": 2.7}, "their_changes_from_the_clean_stack": {"Ta116": 0.02, "Hf223": -0.03}, "spin_on_the_near_atoms_muB": 0.0, "shift_of_the_oxide's_bands_eV_by_distance_from_that_interface": {"5 Å": 0.06, "8 Å": 0.05, "10 Å": 0.03, "13 Å": 0.03, "16 Å": 0.02}}, "LAK": {"oxide_edges_nearest_the_defect_in_the_clean_stack_eV": {"valence": -3.26, "conduction": 1.32}, "those_edges_as_the_layer_of_defects_shifts_them_eV": {"valence": -3.21, "conduction": 1.38}, "peaks_that_it_adds_in_that_gap": [{"eV": -2.92, "state": "filled", "states_on_the_near_atoms": 1.0, "mostly_on": ["H314", "O243", "O254"]}], "bader_electrons_gained_by_the_electrode": -0.43, "bader_charges": {"H314": -0.49, "Ta116": 2.59, "Hf223": 2.7}, "their_changes_from_the_clean_stack": {"Ta116": 0.03, "Hf223": -0.02}, "spin_on_the_near_atoms_muB": 0.0, "shift_of_the_oxide's_bands_eV_by_distance_from_that_interface": {"5 Å": 0.05, "8 Å": 0.04, "10 Å": 0.03, "13 Å": 0.03, "16 Å": 0.02}}, "r²SCAN": {"oxide_edges_nearest_the_defect_in_the_clean_stack_eV": {"valence": -3.12, "conduction": 1.32}, "those_edges_as_the_layer_of_defects_shifts_them_eV": {"valence": -3.06, "conduction": 1.38}, "peaks_that_it_adds_in_that_gap": [{"eV": -2.71, "state": "filled", "states_on_the_near_atoms": 0.9, "mostly_on": ["H314", "O243", "O254"]}], "bader_electrons_gained_by_the_electrode": -0.4, "bader_charges": {"H314": -0.47, "Ta116": 2.49, "Hf223": 2.65}, "their_changes_from_the_clean_stack": {"Ta116": 0.02, "Hf223": -0.03}, "spin_on_the_near_atoms_muB": 0.0, "shift_of_the_oxide's_bands_eV_by_distance_from_that_interface": {"5 Å": 0.06, "8 Å": 0.05, "10 Å": 0.03, "13 Å": 0.03, "16 Å": 0.02}}, "PBEsol": {"oxide_edges_nearest_the_defect_in_the_clean_stack_eV": {"valence": -2.79, "conduction": 1.1}, "those_edges_as_the_layer_of_defects_shifts_them_eV": {"valence": -2.73, "conduction": 1.16}, "peaks_that_it_adds_in_that_gap": [{"eV": -2.39, "state": "filled", "states_on_the_near_atoms": 0.9, "mostly_on": ["H314", "O243", "O254"]}], "bader_electrons_gained_by_the_electrode": -0.37, "bader_charges": {"H314": -0.42, "Ta116": 2.35, "Hf223": 2.54}, "their_changes_from_the_clean_stack": {"Ta116": -0.01, "Hf223": -0.03}, "spin_on_the_near_atoms_muB": 0.0, "shift_of_the_oxide's_bands_eV_by_distance_from_that_interface": {"5 Å": 0.06, "8 Å": 0.05, "10 Å": 0.03, "13 Å": 0.03, "16 Å": 0.02}}}, "run_times": ["survey of an interstitial's places with the learned potential PET-MAD (314 atoms): 141 s on 16 vCPUs (Intel Xeon).", "search of the defect's forms with the learned potential PET-MAD (314 atoms): 451 s on 16 vCPUs (AMD EPYC).", "relaxation with r²SCAN, 9 runs (313 to 314 atoms): 172 to 1,032 s each on 32 vCPUs (AMD EPYC, Intel Xeon).", "single point with r²SCAN, 4 runs (313 to 314 atoms): 462 to 1,974 s each on 32 vCPUs (AMD EPYC, Intel Xeon).", "relaxations with a learned potential, and not DFT (314 atoms): 14 s on one shared H100.", "single point with HSE06, 2 runs (313 to 314 atoms): 318 to 428 s each on one H200.", "single point with LAK, 2 runs (313 to 314 atoms): 1,444 to 4,958 s each on 32 vCPUs (AMD EPYC, Intel Xeon).", "single point with PBEsol, 2 runs (313 to 314 atoms): 758 to 1,636 s each on 32 vCPUs (AMD EPYC)."]}